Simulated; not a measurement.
{"title": "Sb dissolved in MoP", "series": ["Guests in MoP, between the sites", "Guests in MoP, on the Mo site", "Guests in MoP, on the P site", "Sb in conducting borides, oxides and phosphides, between the sites", "Sb in conducting borides, oxides and phosphides, on a metal's site", "Sb in conducting borides, oxides and phosphides, on a non-metal's site"], "method": "Plane-wave PAW DFT in our DFT code, in a neutral periodic cell of the ideal crystal, of fixed size, at 0 K, with no zero-point energy or spin–orbit coupling. The learned potentials PET-MAD-S 1.6 and PET-OMat-S 1.0 proposed starting structures, and give none of the values. r²SCAN relaxed them with quicker settings: a 2×2×2 k-mesh, a smearing of 0.2 eV, coarser grids, larger cores for a host's late metals, and plane waves that fade out around 390 eV. r²SCAN's energies are single points at those structures, on a 5×5×5 mesh (interpolated from a coarser one) with that cutoff at 450 eV and a search for lower electronic and magnetic states, and are extrapolated from a smearing of 0.1 eV to none. PBEsol, RPBE and optB86b-vdW gave single points on the coarse mesh, with spin only where r²SCAN has moments and with those structures stretched to each one's own lattice, and take r²SCAN's correction for the mesh.", "definitions": "A solution energy is that of putting one guest atom in the crystal, and is positive where that costs energy. The guest comes from rhombohedral Sb. A removed host atom goes to a reservoir at either of two limits. Each is where the host meets that pure element (body-centred cubic Mo; black P) or, if that comes first, where the other element's vacancies cost nothing. Each method has its own limits, which are named as in r²SCAN. These are outer bounds, which ignore antisites, the host's other compounds and any that the guest would form. A relaxation volume is by how much the defect would swell the crystal at a fixed shape (which the bulk modulus also assumes), from the cell's pressure. The strain energy is roughly what that swelling would take off the solution energy, and hasn't been taken off. A route's highest saddle includes the making of any vacancy, and so is its activation energy in equilibrium, along its easiest direction. Routes and sites that aren't listed aren't compared, and may be lower.", "known_errors": "These solution energies haven't been checked against measurements. Interstitials' barriers in compounds haven't been checked against measurements. In compounds, activation energies were on average 51% off the measured ones, and 9 of 10 were too high. That misses our mark for the values. In tests, a final mesh 1.6 times as dense moved 9 solution energies by 0.03 eV on average (0.9% of their size, and 0.06 eV at most). Cells of twice the size moved 15 solution energies by 0.05 eV on average (1.4% of their size, and 0.19 eV at most). VASP in our DFT code's place moved 9 solution energies by 0.01 eV on average (0.3% of their size, and 0.03 eV at most).", "doubts": ["Some of these results are doubtful; see the notes after them."], "host": {"name": "MoP", "structure": "WC type", "space_group": "P-6m2 (187)", "r²SCAN lattice constants, Å": [3.236, 3.236, 3.181], "r²SCAN bulk modulus, GPa": 233, "supercell": "128 sites, at least 12.73 Å from their images", "formation energy, eV per atom": {"r²SCAN": -0.71, "PBEsol": -0.76, "RPBE": -0.63, "optB86b-vdW": -0.69}, "r²SCAN mean Bader charges, e": {"Mo": 0.81, "P": -0.81}, "r²SCAN chemical potentials, in eV from the pure elements'": {"Mo-rich": {"Mo": 0.0, "P": -1.41}, "P-rich": {"Mo": -1.41, "P": 0.0}}}, "sites": {"on the Mo site": {"solution energy, eV": {"against pure Mo": {"r²SCAN": 5.58, "PBEsol": 5.29, "RPBE": 5.1, "optB86b-vdW": 5.18}, "Mo-rich": {"r²SCAN": 5.58, "PBEsol": 5.29, "RPBE": 5.1, "optB86b-vdW": 5.18}, "P-rich": {"r²SCAN": 4.17, "PBEsol": 3.77, "RPBE": 3.85, "optB86b-vdW": 3.81}}, "agreement": "r²SCAN, PBEsol, RPBE and optB86b-vdW put its value against pure Mo from 5.10 to 5.58 eV, a spread of 9% of r²SCAN's value.", "in r²SCAN": {"guest's nearest atoms' distances, Å": {"P": [2.61, 2.61, 2.62, 2.62, 2.62, 2.62], "Mo": [3.2, 3.2, 3.26, 3.27, 3.27, 3.29, 3.29, 3.3]}, "guest's Bader charge, e": 0.77, "guest's Bader volume, Å³": 16.7, "guest's moment, μB": 0.0, "relaxation volume, Å³": 13.4, "those distances in the perfect crystal, Å": {"P": [2.45, 2.45, 2.45, 2.45, 2.45, 2.45], "Mo": [3.18, 3.18]}, "guest's distance from the site, Å": 0.02, "largest move of a host atom, Å": 0.17, "strain energy of the fixed cell, eV": 0.07, "atoms around the guest (x y z from it, Å)": "P -1.71 -1.00 1.71; P -1.71 -1.00 -1.71; P 0.02 1.99 1.70; P 0.02 1.98 -1.71; P 1.73 -0.99 1.70; P 1.73 -0.99 -1.70; Mo 0.02 0.00 3.20; Mo 0.02 0.00 -3.20; Mo -3.26 0.00 0.00; Mo -1.62 2.83 0.00; Mo -1.62 -2.84 0.00; Mo 1.66 2.84 0.00; Mo 1.66 -2.84 0.00; Mo 3.30 0.00 0.00"}}, "on the P site": {"solution energy, eV": {"against pure P": {"r²SCAN": 3.01, "PBEsol": 3.02, "RPBE": 2.89, "optB86b-vdW": 2.94}, "Mo-rich": {"r²SCAN": 1.6, "PBEsol": 1.49, "RPBE": 1.64, "optB86b-vdW": 1.57}, "P-rich": {"r²SCAN": 3.01, "PBEsol": 3.02, "RPBE": 2.89, "optB86b-vdW": 2.94}}, "agreement": "r²SCAN, PBEsol, RPBE and optB86b-vdW put its value against pure P from 2.89 to 3.02 eV, a spread of 4% of r²SCAN's value.", "in r²SCAN": {"guest's nearest atoms' distances, Å": {"Mo": [2.6, 2.6, 2.6, 2.6, 2.6, 2.6], "P": [3.15, 3.15, 3.26, 3.26, 3.26, 3.26, 3.26, 3.26]}, "guest's Bader charge, e": -0.11, "guest's Bader volume, Å³": 18.2, "guest's moment, μB": 0.0, "relaxation volume, Å³": 10.6, "those distances in the perfect crystal, Å": {"Mo": [2.45, 2.45, 2.45, 2.45, 2.45, 2.45], "P": [3.18, 3.18]}, "guest's distance from the site, Å": 0.0, "largest move of a host atom, Å": 0.15, "strain energy of the fixed cell, eV": 0.04, "atoms around the guest (x y z from it, Å)": "Mo -1.73 1.00 1.65; Mo -1.73 1.00 -1.65; Mo 0.00 -2.00 1.65; Mo 1.74 1.00 -1.65; Mo 1.74 1.00 1.65; Mo 0.00 -2.00 -1.65; P 0.00 0.00 3.15; P 0.00 0.00 -3.15; P 1.63 -2.83 0.00; P 3.26 0.00 0.00; P -1.63 -2.83 0.00; P 1.64 2.82 0.00; P -3.26 0.00 0.00; P -1.64 2.83 0.00"}}, "added, as an interstitial": {"solution energy, eV": {"r²SCAN": 7.72, "PBEsol": 7.52, "RPBE": 7.34, "optB86b-vdW": 7.48}, "agreement": "r²SCAN, PBEsol, RPBE and optB86b-vdW put it from 7.34 to 7.72 eV, a spread of 5% of r²SCAN's value.", "in r²SCAN": {"form": "The guest is on a site of P, 0.06 Å from its centre. An atom of P (2.6 Å from the guest) lies off the sites, 2.19 Å from an atom of Mo.", "guest's nearest atoms' distances, Å": {"Mo": [2.57, 2.58, 2.61, 2.61, 2.71, 2.71], "P": [2.6, 3.12, 3.22, 3.23, 3.23, 3.34, 3.34]}, "guest's Bader charge, e": -0.01, "guest's Bader volume, Å³": 17.8, "guest's moment, μB": 0.0, "relaxation volume, Å³": 28.0, "atoms around the guest (x y z from it, Å)": "Mo 0.00 -1.98 1.64; Mo 0.00 -1.95 -1.68; P 0.00 1.95 -1.72; Mo -1.74 1.06 1.63; Mo 1.74 1.06 1.63; Mo -1.94 0.88 -1.67; Mo 1.94 0.88 -1.67; P 0.00 0.05 3.12; P 0.00 -0.04 -3.22; P -1.63 -2.78 -0.02; P 1.63 -2.78 -0.02; P -3.34 0.01 0.06; P 3.34 0.01 0.06; P -1.66 2.91 -0.01; P 1.67 2.91 -0.01", "strain energy of the fixed cell, eV": 0.31}}}, "compared": {"Mo-rich": {"lowest of these sites": {"r²SCAN": "P site", "PBEsol": "P site", "RPBE": "P site", "optB86b-vdW": "P site"}, "each route's highest saddle over the guest on its lowest site, eV": {"as an interstitial": {"r²SCAN": 10.07, "PBEsol": 9.98, "RPBE": 9.38, "optB86b-vdW": 9.73}, "by Mo vacancies": {"r²SCAN": 9.6, "PBEsol": 9.61, "RPBE": 8.78, "optB86b-vdW": 9.33}, "by P vacancies": {"r²SCAN": 4.1, "PBEsol": 3.98, "RPBE": 3.72, "optB86b-vdW": 4.02}}, "lowest of these routes": {"r²SCAN": "by P vacancies", "PBEsol": "by P vacancies", "RPBE": "by P vacancies", "optB86b-vdW": "by P vacancies"}}, "P-rich": {"lowest of these sites": {"r²SCAN": "P site", "PBEsol": "P site", "RPBE": "P site", "optB86b-vdW": "P site"}, "each route's highest saddle over the guest on its lowest site, eV": {"as an interstitial": {"r²SCAN": 8.65, "PBEsol": 8.46, "RPBE": 8.13, "optB86b-vdW": 8.35}, "by Mo vacancies": {"r²SCAN": 5.36, "PBEsol": 5.04, "RPBE": 5.01, "optB86b-vdW": 5.21}, "by P vacancies": {"r²SCAN": 5.51, "PBEsol": 5.5, "RPBE": 4.98, "optB86b-vdW": 5.39}}, "lowest of these routes": {"r²SCAN": "by Mo vacancies", "PBEsol": "by Mo vacancies", "RPBE": "by P vacancies", "optB86b-vdW": "by Mo vacancies"}}}, "notes_on_the_results": {"doubts": ["The route by Mo vacancies has doubts, which its own record lists."]}, "run_times": ["r²SCAN relaxation of the perfect supercell, in our DFT code (128 atoms): 72 s on 16 vCPUs (AMD EPYC).", "r²SCAN single points at the full cutoff, on the fine mesh with a search for lower electronic states, and on the coarse mesh, in our DFT code (128 atoms): 1,116 s on 16 vCPUs (Intel Xeon).", "single points in PBEsol, RPBE, optB86b-vdW, in our DFT code (128 atoms): 131 s on 8 vCPUs (AMD EPYC).", "relaxations of a reference crystal or molecule in each functional, in our DFT code, 8 runs (1 to 8 atoms): 5 to 62 s each on 8 vCPUs (AMD EPYC).", "a search for single sites' forms with the learned potential PET-OMat-S 1.0, which only proposes structures, 2 runs (128 atoms): 43 to 47 s each on 4 vCPUs (Intel Xeon).", "r²SCAN relaxations of one site, in our DFT code, 2 runs (128 atoms): 131 to 144 s each on 8 vCPUs (AMD EPYC 9755).", "r²SCAN single points at the full cutoff, on the fine mesh with a search for lower electronic states, and on the coarse mesh, in our DFT code, 9 runs (128 to 129 atoms): 35 to 44 s each on one H100.", "single points in PBEsol, RPBE, optB86b-vdW, in our DFT code, 3 runs (128 to 129 atoms): 19 to 37 s each on one H100.", "a search for forms and paths with the learned potential PET-OMat-S 1.0, which only proposes structures, 2 runs (129 atoms): 1,211 to 1,446 s each on 8 vCPUs (AMD EPYC).", "a stretch of the search for the lowest path, which is many r²SCAN relaxations and elastic bands, in our DFT code, 2 runs (129 atoms): 1,050 to 2,117 s each on one H100.", "a search for forms and paths with the learned potential PET-MAD-S 1.6, which only proposes structures (129 atoms): 3,153 s on 8 vCPUs (Intel Xeon)."]}